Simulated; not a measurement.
{"material": "amorphous SiO₂/largely crystalline HfO₂ with an oxide layer of 50% Bi and 50% Sc, at 3.6×10¹⁴ cations/cm²", "family": "thinner and thicker dipole layers between amorphous silica and largely crystalline hafnia", "design": {"dopant": "Sc", "codopant": "Bi", "share": 50, "cations": 4}, "added_cations_1e14_per_cm2": {"Bi": 1.81, "Sc": 1.81}, "method": "Learned potentials made this structure. NEP89 quenched the two films, and PET-MAD relaxed them, and then, with every mass set to 25 u, melted the middle of the stack at 5000 K, held it at 3200 K for 4.5 ps, cooled it to 1400 K in 9 ps and then to 100 K, and relaxed it. r²SCAN at 500 eV (PAW, Γ point, dipole correction) then relaxed it for up to 12 steps, towards 0.12 eV/Å. Atoms tagged 0 stayed where the potentials put them, and those tagged 2 moved as one body. The undoped stacks' and crystalline oxides' values were calculated beforehand in the DFT code, with the same PAW files. A threshold shift is the vacuum step of a blank, which is the same stack with a layer of HfO₂, less this stack's. The blank's layer has as many cations as this one. What HSE06 adds to the blank is taken from a blank with eight. No cell was tested for whether bonds still join the silica to the hafnia.", "check_against_measurements": "At this dose the method failed its check. With La, Al and Y, mean shifts from the blank were 0.165 V off, where predicting no shift gives 0.166, though the three came out in the measured order. From the stack with no layer, which wasn't the check's zero, they were 0.05 V off. The measured values were interpolated or scaled from other doses, and the other elements and quantities are unchecked at this one. No measured shift was compared for Bi. Measured with Sc alone, in other stacks: −0.05 V for a whole film of its oxide, with fixed charge taken out (Adachi et al., ECS Transactions 11(4), 157, 2007).", "limits": "There is no silicon channel, gate metal or fixed charge, and the layer was put at the interface by hand. The potentials have no explicit long-range electrostatics. PET-MAD's energies favour large dipoles more than r²SCAN's do, so it probably exaggerates differences between layers. The slab's free faces can set its gap. The melt's height is fixed by an assumed volume for each oxide, which the added thickness mostly repeats.", "note": "This is one small glass. Its step scatters from glass to glass by 0.6 to 1.2 V, depending on the layer, so only the mean of many is a prediction. A state's shares are as the DFT code divides it among the atoms, and another division would give other shares.", "zero_of_the_shifts": "The blank only adds HfO₂ to HfO₂, which should shift nothing, yet its vacuum step lies 0.21 ± 0.05 V from that of the stack with no layer, for an unknown cause. So the zero of these shifts is unsure by about that much, and those from the blank were mostly more negative than the measured ones.", "threshold_shift_of_all_cells_V": {"mean": -0.332, "standard_error": 0.062, "cells": 126, "mean_from_the_stack_with_no_layer": -0.119}, "r2SCAN": {"vacuum_step_hafnia_less_silica_eV": -2.101, "slab_gap_eV": 3.9, "highest_filled_state_shares": {"O": 0.94, "Si": 0.02, "Hf": 0.02, "Bi": 0.01, "Sc": 0.0}, "lowest_empty_state_shares": {"O": 0.39, "Si": 0.0, "Hf": 0.14, "Bi": 0.45, "Sc": 0.02}, "threshold_shift_V": 0.463, "largest_force_left_eV_per_angstrom": 0.096, "dopants": {"Bi": {"effective_coordination_number": 3.08, "oxygen_bond_angstrom": 2.153, "share_of_its_oxygens_on_Si": 0.43, "share_of_its_oxygens_on_Hf": 0.57}, "Sc": {"effective_coordination_number": 5.99, "oxygen_bond_angstrom": 2.131, "share_of_its_oxygens_on_Si": 0.15, "share_of_its_oxygens_on_Hf": 0.92}}, "Si_O_Si_bridges": 44, "oxygens_on_one_Si": 8, "O_O_bonds": 0}, "HSE06_on_that_structure": {"vacuum_step_hafnia_less_silica_eV": -2.242, "slab_gap_eV": 4.932}, "structure_from_the_learned_potentials": {"cell_angstrom": [10.5, 10.5, 28.0], "elements": "O O Si O Si O Si O O O O Si O Si O O Si O O O O O O Si O O O O Si O O O Si Si Si O O Si O O Si O Si O O Si Si O O Si O Si Si O Si Si O O O O O O O O O O O Si O O Si Si O O Hf Hf O O O Hf Hf O O O O Hf Hf O Hf O Hf Hf O O O O O O O Hf Hf O O O O O O O O O Hf Hf O O O Hf Hf O O Hf O Hf O O O O Hf O Hf Hf O Hf Hf O O O O O Hf O Hf O O O O O O O O O Bi Sc Sc Bi", "tags": "0000110011101101010100000011000010000101101100111010111101000110010010101112212211121221222121112122111121111221121212222122211122211222121212211111111111", "positions_angstrom": [[2.664, 7.051, 7.484], [5.564, 3.476, 7.956], [6.219, 0.589, 6.986], [2.446, 10.055, 8.896], [4.095, 4.153, 11.767], [8.331, 9.914, 10.152], [6.163, 3.412, 6.455], [1.375, 8.033, 5.452], [3.601, 9.648, 15.884], [6.606, 6.524, 10.033], [9.925, 8.327, 11.731], [8.824, 4.387, 7.273], [4.74, 5.677, 11.831], [5.636, 9.908, 11.841], [7.292, 1.156, 8.098], [0.466, 5.657, 11.372], [5.41, 6.345, 5.962], [4.023, 7.126, 9.81], [6.736, 7.254, 5.653], [0.344, 10.189, 10.125], [0.376, 8.959, 7.703], [8.032, 5.595, 7.953], [9.531, 3.603, 8.514], [0.558, 3.048, 8.536], [3.46, 4.846, 8.534], [6.916, 9.828, 6.251], [4.182, 10.398, 12.383], [6.026, 0.331, 10.507], [0.179, 8.973, 6.105], [4.008, 6.889, 5.268], [3.392, 2.081, 8.556], [5.607, 4.732, 5.638], [0.916, 4.073, 11.417], [7.649, 8.38, 6.443], [3.836, 6.4, 8.411], [9.908, 4.815, 6.133], [5.872, 1.86, 5.989], [9.641, 9.839, 11.138], [5.21, 6.528, 7.56], [1.178, 7.752, 9.881], [8.978, 2.045, 11.983], [7.77, 8.082, 8.054], [5.248, 6.901, 10.856], [9.202, 6.762, 9.852], [9.162, 8.438, 5.806], [3.307, 0.58, 7.934], [7.843, 6.778, 9.013], [9.619, 0.549, 12.224], [10.192, 3.191, 12.114], [0.934, 4.253, 6.027], [1.4, 4.083, 14.714], [4.21, 3.451, 8.82], [7.441, 0.743, 9.755], [5.517, 0.911, 14.924], [1.113, 9.201, 9.116], [2.303, 8.665, 15.553], [0.987, 2.714, 5.406], [4.547, 3.481, 10.379], [1.383, 4.032, 7.557], [1.86, 5.415, 5.394], [4.829, 0.07, 7.682], [1.126, 3.258, 10.016], [8.23, 1.978, 10.508], [2.594, 0.757, 6.479], [7.766, 3.491, 6.474], [6.771, 9.995, 12.983], [0.278, 0.039, 5.598], [2.464, 6.873, 5.864], [5.481, 8.307, 11.559], [0.528, 1.597, 7.787], [10.472, 7.093, 10.767], [1.073, 1.298, 6.257], [5.655, 3.595, 19.178], [8.948, 8.546, 17.652], [7.168, 5.208, 18.851], [2.518, 8.776, 22.312], [1.047, 8.779, 20.918], [3.489, 2.017, 17.425], [9.018, 8.788, 20.711], [2.52, 1.774, 22.311], [7.172, 8.969, 18.634], [1.773, 9.417, 14.228], [7.0, 7.683, 14.899], [1.372, 0.028, 22.732], [6.196, 1.938, 17.2], [2.519, 5.272, 22.309], [10.435, 3.526, 21.196], [1.209, 3.469, 19.133], [7.772, 5.278, 22.296], [3.817, 7.025, 22.681], [5.182, 7.027, 21.206], [1.81, 1.598, 18.515], [3.815, 0.026, 22.686], [6.121, 5.199, 17.136], [3.065, 10.313, 18.507], [0.44, 6.987, 19.081], [9.018, 1.777, 20.714], [6.472, 7.143, 19.15], [1.05, 5.275, 20.913], [5.179, 0.027, 21.208], [1.91, 5.409, 18.863], [4.396, 3.971, 15.313], [6.259, 9.369, 16.917], [8.481, 5.959, 17.554], [3.764, 8.781, 20.725], [8.267, 3.5, 18.695], [1.161, 8.723, 16.843], [9.491, 5.992, 15.293], [3.298, 4.732, 17.56], [6.294, 8.778, 20.912], [5.183, 3.526, 21.205], [7.458, 5.974, 15.712], [7.834, 2.311, 13.087], [6.296, 1.775, 20.919], [8.36, 0.374, 18.372], [10.437, 7.027, 21.194], [2.761, 5.136, 15.646], [9.069, 7.03, 22.664], [6.626, 0.025, 22.73], [7.771, 8.778, 22.297], [9.022, 5.279, 20.711], [6.192, 2.714, 14.11], [1.372, 3.527, 22.732], [9.067, 0.03, 22.674], [3.768, 1.774, 20.725], [8.733, 10.373, 15.496], [2.003, 8.738, 18.934], [3.01, 7.108, 18.729], [7.773, 1.776, 22.301], [10.434, 0.03, 21.198], [3.816, 3.522, 22.681], [6.984, 9.678, 14.948], [7.216, 1.896, 18.915], [6.296, 5.278, 20.911], [6.627, 3.53, 22.727], [1.374, 7.024, 22.727], [4.827, 3.196, 12.834], [9.066, 3.528, 22.667], [9.845, 10.357, 17.137], [3.768, 5.273, 20.725], [4.883, 3.506, 17.218], [1.05, 1.778, 20.916], [6.628, 7.029, 22.725], [5.815, 0.049, 19.151], [2.459, 4.112, 12.012], [0.508, 10.416, 19.08], [0.607, 1.456, 16.964], [7.188, 4.252, 14.831], [2.684, 7.099, 15.363], [0.953, 5.364, 17.014], [10.164, 4.007, 15.792], [4.734, 0.27, 17.301], [10.113, 6.997, 17.131], [3.226, 0.551, 14.088]]}, "structure_after_r2SCAN": {"cell_angstrom": [10.5, 10.5, 28.0], "elements": "O O Si O Si O Si O O O O Si O Si O O Si O O O O O O Si O O O O Si O O O Si Si Si O O Si O O Si O Si O O Si Si O O Si O Si Si O Si Si O O O O O O O O O O O Si O O Si Si O O Hf Hf O O O Hf Hf O O O O Hf Hf O Hf O Hf Hf O O O O O O O Hf Hf O O O O O O O O O Hf Hf O O O Hf Hf O O Hf O Hf O O O O Hf O Hf Hf O Hf Hf O O O O O Hf O Hf O O O O O O O O O Bi Sc Sc Bi", "tags": "0000110011101101010100000011000010000101101100111010111101000110010010101112212211121221222121112122111121111221121212222122211122211222121212211111111111", "positions_angstrom": [[2.664, 7.051, 7.484], [5.564, 3.476, 7.956], [6.219, 0.589, 6.986], [2.446, 10.055, 8.896], [4.139, 4.283, 11.744], [8.31, 9.978, 10.165], [6.163, 3.412, 6.455], [1.375, 8.033, 5.452], [3.709, 10.447, 15.752], [6.619, 6.6, 10.045], [9.906, 8.385, 11.726], [8.824, 4.387, 7.273], [4.732, 5.82, 11.795], [5.643, 10.075, 11.789], [7.292, 1.156, 8.098], [0.492, 5.71, 11.378], [5.41, 6.345, 5.962], [4.037, 7.203, 9.769], [6.736, 7.254, 5.653], [0.324, 10.237, 10.115], [0.376, 8.959, 7.703], [8.032, 5.595, 7.953], [9.531, 3.603, 8.514], [0.558, 3.048, 8.536], [3.46, 4.846, 8.534], [6.916, 9.828, 6.251], [4.204, 10.568, 12.357], [5.997, 0.448, 10.426], [0.179, 8.973, 6.105], [4.008, 6.889, 5.268], [3.392, 2.081, 8.556], [5.607, 4.732, 5.638], [0.956, 4.132, 11.393], [7.649, 8.38, 6.443], [3.836, 6.4, 8.411], [9.908, 4.815, 6.133], [5.872, 1.86, 5.989], [9.624, 9.902, 11.137], [5.21, 6.528, 7.56], [1.174, 7.798, 9.896], [9.003, 2.141, 11.975], [7.77, 8.082, 8.054], [5.261, 7.043, 10.824], [9.212, 6.774, 9.858], [9.162, 8.438, 5.806], [3.307, 0.58, 7.934], [7.857, 6.786, 9.011], [9.583, 0.622, 12.22], [10.258, 3.241, 12.11], [0.934, 4.253, 6.027], [1.613, 4.844, 14.618], [4.21, 3.451, 8.82], [7.445, 0.813, 9.744], [5.701, 1.479, 14.863], [1.097, 9.234, 9.117], [2.402, 9.492, 15.426], [0.987, 2.714, 5.406], [4.568, 3.529, 10.388], [1.383, 4.032, 7.557], [1.86, 5.415, 5.394], [4.829, 0.07, 7.682], [1.144, 3.292, 10.006], [8.226, 2.051, 10.517], [2.594, 0.757, 6.479], [7.766, 3.491, 6.474], [6.797, 10.292, 12.887], [0.278, 0.039, 5.598], [2.464, 6.873, 5.864], [5.496, 8.459, 11.529], [0.528, 1.597, 7.787], [10.469, 7.143, 10.774], [1.073, 1.298, 6.257], [5.859, 4.435, 19.027], [9.143, 9.378, 17.559], [7.372, 6.057, 18.702], [2.808, 9.649, 22.181], [1.338, 9.652, 20.787], [3.678, 2.872, 17.28], [9.308, 9.66, 20.58], [2.81, 2.648, 22.18], [7.37, 9.821, 18.496], [1.798, 10.25, 14.149], [7.184, 8.364, 14.886], [1.662, 0.901, 22.601], [6.401, 2.82, 16.952], [2.809, 6.146, 22.178], [10.726, 4.399, 21.065], [1.436, 4.33, 18.998], [8.063, 6.151, 22.165], [4.107, 7.898, 22.55], [5.472, 7.9, 21.075], [2.002, 2.448, 18.366], [4.106, 0.899, 22.556], [6.354, 6.003, 16.985], [3.263, 11.175, 18.372], [0.652, 7.85, 18.944], [9.309, 2.65, 20.583], [6.668, 7.991, 19.033], [1.341, 6.148, 20.782], [5.47, 0.9, 21.077], [2.12, 6.282, 18.717], [4.584, 4.837, 15.166], [6.414, 10.148, 16.81], [8.695, 6.774, 17.411], [4.055, 9.654, 20.595], [8.461, 4.341, 18.575], [1.305, 9.564, 16.738], [9.725, 6.75, 15.158], [3.512, 5.629, 17.414], [6.584, 9.651, 20.781], [5.473, 4.399, 21.074], [7.705, 6.641, 15.543], [7.909, 2.561, 13.094], [6.586, 2.648, 20.788], [8.551, 1.236, 18.211], [10.728, 7.9, 21.063], [2.938, 5.981, 15.493], [9.359, 7.903, 22.533], [6.916, 0.898, 22.599], [8.061, 9.651, 22.166], [9.312, 6.152, 20.58], [6.413, 3.279, 14.134], [1.662, 4.4, 22.601], [9.358, 0.903, 22.543], [4.058, 2.647, 20.594], [8.895, 11.122, 15.378], [2.194, 9.599, 18.783], [3.217, 7.979, 18.627], [8.064, 2.649, 22.17], [10.724, 0.903, 21.068], [4.106, 4.395, 22.55], [7.152, 10.347, 14.846], [7.379, 2.75, 18.72], [6.586, 6.151, 20.78], [6.917, 4.403, 22.596], [1.665, 7.897, 22.596], [4.922, 3.436, 12.875], [9.357, 4.401, 22.536], [10.027, 11.179, 16.99], [4.058, 6.146, 20.594], [5.052, 4.376, 17.068], [1.34, 2.651, 20.786], [6.918, 7.902, 22.594], [6.023, 0.94, 18.998], [2.505, 4.159, 11.976], [0.716, 11.281, 18.951], [0.775, 2.314, 16.834], [7.467, 4.874, 14.674], [2.808, 7.939, 15.222], [1.159, 6.206, 16.884], [10.387, 4.771, 15.713], [4.909, 1.091, 17.11], [10.297, 7.825, 16.983], [3.409, 1.2, 13.854]]}, "run_times": ["melt and quench of 2 cells with the learned potential PET-MAD, 64 runs (154 atoms): 2,175 to 4,203 s each on 4 vCPUs (AMD EPYC, Intel Xeon).", "r²SCAN relaxation, 128 runs (154 atoms): 75 to 1,168 s each on 16 vCPUs (AMD EPYC, Intel Xeon).", "HSE06 single point, 4 runs (154 atoms): 345 to 671 s each on 16 vCPUs (AMD EPYC, Intel Xeon)."]}